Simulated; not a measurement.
{"formula": "Sc5Nb", "space_group": "Cmmm", "property": "a calculation that gave no result", "of": {"calculation": "magnetocrystalline anisotropy", "settings": {"functional": "r2SCAN", "self-consistent": false}}, "method": {"name": "magnetocrystalline anisotropy, for the crystal as relaxed in r²SCAN", "program": "dft"}, "caution": "The crystal's structure or ground state is in some doubt; see the notes after the results.", "structure": {"cell": {"a": 4.536, "b": 13.554, "c": 4.544}, "sites": [["Sc", "2a", 0, 0, 0], ["Sc", "4i", 0, 0.3418, 0], ["Sc", "4j", 0, 0.1563, 0.5], ["Nb", "2c", 0.5, 0, 0.5]], "relaxed_in": "r²SCAN", "starting_structure": "a calculated one from the Alexandria database"}, "ground_state": {"method": "r²SCAN", "program": "dft", "energy_above_hull_meV_per_atom": 118, "magnetic_order": "ferrimagnetic", "kind_of_order_is_decided_in_this_method": false}, "notes_on_the_results": {"notes": ["The anisotropy is not settled, since the spins' response to spin–orbit coupling could not be solved.", "The remaining notes are on the crystal's structure and ground state.", "The magnetic order is undecided, since the lowest states are too close to rank with confidence. DFT often gives a metal weak moments that the real one lacks, so this one's may not be real."]}, "run_times": {"this_calculation": ["r²SCAN single point with force-theorem magnetic anisotropy, stopped by an error (6 atoms, 288 k-points, spin-polarised): 22 s on 16 vCPUs (AMD EPYC)."]}}